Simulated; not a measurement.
{"formula": "C8H12CdN8O4", "space_group": "P2_1/c", "property": "spin–orbit splittings at the band edges", "method": {"name": "r²SCAN with spin–orbit coupling", "program": "dft", "known_error": "In our tests on 11 semiconductors with no atom heavier than tellurium, r²SCAN's split-off energies were typically 5% under the measured ones (in Carrier and Wei, arXiv:cond-mat/0403409), while its gaps are usually too narrow, and its spin splittings have had only one test against measurement (Sakano et al., arXiv:1205.3005)."}, "notes": ["The bands, and so the gap, were made self-consistent with spin–orbit coupling, with no atom moved.", "The crystal has an inversion, which with time reversal keeps every level twofold, so no band's spins are split.", "Coordinates of k are in the reciprocal axes of the conventional cell.", "The remaining notes are on the crystal's structure and ground state.", "The gap in r²SCAN+rVV10 is typically 20 to 30% too narrow, by our tests."], "caution": "The crystal's structure or ground state is in some doubt; see the notes after the results.", "structure": {"cell": {"a": 4.751, "b": 10.986, "c": 12.325, "beta": 102.4}, "sites": [["Cd", "2a", 0, 0, 0], ["C", "4e", 0.2636, 0.0664, 0.6856], ["C", "4e", 0.2854, 0.0882, 0.4883], ["C", "4e", 0.3877, 0.0333, 0.5916], ["C", "4e", 0.3972, 0.0553, 0.3977], ["O", "4e", 0.2755, 0.6744, 0.5322], ["O", "4e", 0.3304, 0.14, 0.0929], ["N", "4e", 0.0323, 0.1637, 0.7886], ["N", "4e", 0.1229, 0.1709, 0.6941], ["N", "4e", 0.1166, 0.0587, 0.8355], ["N", "4e", 0.2626, 0.5047, 0.2736], ["H", "4e", 0.1135, 0.1548, 0.4787], ["H", "4e", 0.3069, 0.7057, 0.607], ["H", "4e", 0.2318, 0.2043, 0.1284], ["H", "4e", 0.312, 0.0973, 0.3177], ["H", "4e", 0.4496, 0.683, 0.5022], ["H", "4e", 0.4832, 0.1027, 0.1516]], "relaxed_in": "r²SCAN+rVV10", "starting_structure": "a measured one from the Crystallography Open Database"}, "values": {"r²SCAN_gap_without_the_coupling_eV": 3.34, "r²SCAN_gap_with_the_coupling_eV": 3.34, "valence_top_at": "near k = (0.5, 0.42, −0.5)", "conduction_bottom_at": "Γ", "valence_spin_splitting_meV": 0, "valence_spin_splitting_coefficient_α_eV_Å": 0, "conduction_spin_splitting_meV": 0, "conduction_spin_splitting_coefficient_α_eV_Å": 0}, "ground_state": {"method": "r²SCAN+rVV10", "program": "dft", "energy_above_hull_meV_per_atom": 205, "magnetic_order": "none"}, "notes_on_the_results": {"notes": ["Without the coupling, neither edge is a threefold level that lies clear of the other bands, so no split-off energy is given.", "The remaining notes are on the crystal's structure and ground state.", "Its volume ends 10% smaller and its cell's a ends 11% shorter than in the measured structure from which it began. The calculation leaves out thermal and zero-point expansion."]}, "run_times": {"this_property": ["r²SCAN single point, 2 runs (66 atoms): 11 s (20 k-points) and 16 s (72 k-points) on 16 vCPUs (AMD EPYC).", "r²SCAN single point with band energies, 2 runs (66 atoms, 20 k-points): 27 s (bands at 43 k-points) and 61 s (bands at 69 k-points) on 16 vCPUs.", "r²SCAN+SOC single point with band energies (66 atoms, 20 k-points, with a search for the band edges over many further k-points): 42 s on 16 vCPUs (AMD EPYC).", "Together these used 42 vCPU-minutes."]}}